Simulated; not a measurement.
{"formula": "K3Ce2TiS6", "space_group": "C2/m", "property": "electric field gradients and quadrupole couplings", "method": {"name": "r²SCAN+rVV10", "program": "dft", "known_error": "In our tests on 74 crystals, none a known magnet or with a U, 83 quadrupole couplings lay typically 10% from the measured ones, but small ones can be far off, and in four salts with nearly degenerate d orbitals Fe's Mössbauer splittings were mostly 1.6 to 3 times too large."}, "notes": ["The gradients are for atoms at rest. Vzz is the tensor's principal value of largest size. A coupling is the size of eQVzz/h, for the isotope's tabulated quadrupole moment Q (Stone, IAEA, INDC(NDS)-0833, 2021). A site's number counts its element's sites in the structure's order.", "Spin–orbit coupling is left out, which can move the gradients at and beside Ce. In our tests it moved some heavy elements' by next to nothing, and Bi's in Bi₂Se₃ by over half.", "The gradients are those of the magnetic state, whose order, uneven filling of the orbitals or slight distortion can give a site a gradient or an asymmetry that the structure's symmetry forbids. Where it makes a site's atoms differ, the largest is given. An NQR line leaves out the hyperfine field of that order, which would split it.", "The remaining notes are on the crystal's structure and ground state.", "r²SCAN leaves the 4f electron of trivalent Ce at the Fermi level, which can make an insulator a metal. A partly filled 4f shell has several states in r²SCAN, and a calculation can end in one that is up to 0.1 eV per atom above the lowest.", "Beside the open 4f shell of trivalent Ce, Eu or Yb, the gap in r²SCAN+rVV10 usually opens at the 4f levels, and was 4 to 8 times too narrow in our tests on five oxides.", "r²SCAN+rVV10 can choose the wrong magnetic order, or give one to a crystal that really has none."], "structure": {"cell": {"a": 7.019, "b": 12.12, "c": 7.615, "beta": 107.67}, "sites": [["K", "2a", 0, 0, 0], ["K", "4g", 0, 0.3303, 0], ["Ce", "4h", 0, 0.1685, 0.5], ["Ti", "2d", 0, 0.5, 0.5], ["S", "4i", 0.2659, 0, 0.698], ["S", "8j", 0.2235, 0.3461, 0.7041]], "relaxed_in": "r²SCAN+rVV10", "starting_structure": "a calculated one from the Alexandria database"}, "values": {"sites": {"K1": {"Vzz_1e21_V_per_m2": -2.73, "asymmetry": 0.63, "isotope": "39K", "quadrupole_coupling_size_MHz": 3.99, "highest_NQR_line_MHz": 2.12}, "K2": {"Vzz_1e21_V_per_m2": -2.06, "asymmetry": 0.04, "isotope": "39K", "quadrupole_coupling_size_MHz": 3.01, "highest_NQR_line_MHz": 1.5}, "Ce": {"Vzz_1e21_V_per_m2": null}, "Ti": {"Vzz_1e21_V_per_m2": 6.06, "asymmetry": 0.39, "Vzz_axis": "at 17° to its shortest bond (to S)", "isotope": "49Ti", "quadrupole_coupling_size_MHz": 36.2, "highest_NQR_line_MHz": 7.64}, "S1": {"Vzz_1e21_V_per_m2": 3.08, "asymmetry": 0.11, "isotope": "33S", "quadrupole_coupling_size_MHz": 5.18, "highest_NQR_line_MHz": 2.59}, "S2": {"Vzz_1e21_V_per_m2": 3.63, "asymmetry": 0.24, "isotope": "33S", "quadrupole_coupling_size_MHz": 6.09, "highest_NQR_line_MHz": 3.07}}}, "ground_state": {"method": "r²SCAN+rVV10", "program": "dft", "energy_above_hull_meV_per_atom": 56, "magnetic_order": "antiferromagnetic"}, "notes_on_the_results": {"notes": ["In 10²¹ V/m², Vzz comes out as +5.77 (asymmetry 0.21) at Ce. That isn't given as a value, since the f shell may be partly filled, and this calculation can't be relied on for which of its orbitals are filled."]}, "run_times": {"this_property": ["r²SCAN+rVV10 single point with electric field gradients (24 atoms, 80 k-points, spin-polarised): 3.5 min on 16 vCPUs (Intel Xeon)."]}}